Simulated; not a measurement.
{"formula": "Na2S", "space_group": "Fm-3m", "property": "the elastic constants, and the bulk, shear and Young's moduli", "method": {"name": "small strains, starting from the crystal as relaxed in r²SCAN+D3", "program": "our DFT code", "run_in": "r²SCAN+D3", "as_run": ["Our DFT code strained the relaxed crystal, in r²SCAN+D3."], "in_general": "The cell is strained slightly along each independent direction, its atoms are relaxed, and the elastic constants are read from the stresses, in the ground state's own method and magnetic order. The moduli are Hill's means for a dense polycrystal at 0 K. They say how a perfect crystal gives at first, and nothing of when it yields or breaks. Our DFT code, VASP or ABINIT gives the forces and stresses, and our own scripts fit the constants to them. Outside our DFT code they also relax the atoms, and they correct VASP's stress for its cutoff."}, "notes": ["Our DFT code strained the relaxed crystal, in r²SCAN+D3."], "structure": {"cell": {"a": 6.452}, "sites": [["Na", "8c", 0.25, 0.25, 0.25], ["S", "4a", 0, 0, 0]], "relaxed_in": "r²SCAN+D3", "starting_structure": "a measured one from the Crystallography Open Database"}, "values": {"bulk_modulus_in_GPa": 33, "shear_modulus_in_GPa": 20, "Young's_modulus_in_GPa": 51}, "notes_on_the_results": {"notes": ["Elastic constants in GPa (atoms relaxed under strains of about 1%): C₁₁ = 60.1, C₁₂ = 19.2, C₄₄ = 20.3.", "A polycrystal, by Hill's mean: bulk modulus 32.8 GPa, shear modulus 20.3 GPa, Young's modulus 50.6 GPa, Poisson's ratio 0.24."]}, "run_times": {"this_calculation": ["Our DFT code, r²SCAN+D3 relaxation in a fixed cell for the elastic constants, 2 runs (3 atoms, 7×7×7 k-mesh): 8 s (2 steps) and 9 s (3 steps) on 4 vCPUs (Intel Xeon)."]}}